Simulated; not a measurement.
{"formula": "Ca6PtZn5", "space_group": "Cmmm", "property": "Bader charges", "method": {"name": "r²SCAN, with Bader's analysis of the density", "program": "our DFT code", "known_error": "In our tests on over 100 crystals, our DFT code's and VASP's mean charges of an element differed by 0.01 e in the median, and by about 0.3 e at most, in perchlorates, where our DFT code's match a calculation with all the electrons."}, "notes": ["Sites are numbered by element in the order of the structure's list, and are given only where an element's atoms differ by 0.05 e or more.", "A Bader charge is not an oxidation state: in a salt it's usually smaller, and in an alloy it also counts how the atoms share the space.", "Our own script averages the atoms' charges, and gives any maximum of the density on a bond between two like atoms of a non-metal or metalloid to those atoms.", "Electrons between the atoms, as in an electride, count as an atom's unless the density has a maximum there.", "The values leave out spin–orbit coupling."], "structure": {"cell": {"a": 5.103, "b": 15.345, "c": 7.233}, "sites": [["Ca", "4k", 0, 0, 0.238], ["Ca", "8n", 0, 0.339, 0.245], ["Pt", "2b", 0.5, 0, 0], ["Zn", "2c", 0.5, 0, 0.5], ["Zn", "4i", 0, 0.1762, 0], ["Zn", "4j", 0, 0.1677, 0.5]], "relaxed_in": "r²SCAN", "starting_structure": "a calculated one from the Alexandria database"}, "values": {"mean_charges_e": {"Ca": 1.3, "Pt": -2.03, "Zn": -1.16}, "charges_of_unlike_sites_e": {"Zn1": -1.12, "Zn2": -1.12, "Zn3": -1.21}, "mean_basin_volumes_Å3": {"Ca": 14.8, "Pt": 37.4, "Zn": 31.4}}, "ground_state": {"method": "r²SCAN", "program": "our DFT code", "energy_above_hull_meV_per_atom": 74, "magnetic_order": "none"}, "run_times": {"this_property": ["Our DFT code, r²SCAN single point with Bader charges (12 atoms, 320 k-points): 13 s on 16 vCPUs (AMD EPYC)."]}}